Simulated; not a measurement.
{"formula": "Mg5CrS6", "space_group": "C2/m", "property": "surface energy and band edges", "of": {"face": "(1 1 1)", "termination": "Mg2S2, with MgCrS2 at 1.17 Å beneath it as cut"}, "method": {"name": "r²SCAN on a slab, with HSE06 for the band edges that are marked so", "program": "dft", "known_error": "Magnets with a gap are untested, and on ten faces of other crystals ionisation energies were on average 0.8 eV too low in r²SCAN and 0.4 eV off in HSE06, and up to 1.7 and 1.1 too low."}, "notes": ["The slab was started in the crystal's magnetic order, and no other was tried at the face.", "The moments are sizes, for each element's outermost atoms, however deep those lie. Each is within a sphere whose radius is about 0.4 of its atom's shortest bond, so a change in that bond at the face changes the value by that alone.", "The cut breaks 16.7 Mg–S (2.59 to 2.63 Å) and 3.3 Cr–S (2.63 Å) bonds per nm², for the two new faces together.", "The slab's atoms weren't shaken in DFT, so any distortion that orders the orbitals at the face may have been missed. In our tests with a U on six faces whose ions have a choice of orbitals, shaking lowered two surface energies, by 12 and 23%.", "The slab is bare and stoichiometric. A learned potential (PET-OMat) chose its cut and starting positions, from which r²SCAN relaxed it, with its middle held. A reconstruction may have been missed.", "The remaining notes are on the crystal's structure and ground state.", "r²SCAN can choose the wrong magnetic order, or give one to a crystal that really has none.", "r²SCAN puts the magnetic metals Cr, Fe and Co too low in energy beside many of their compounds, so this crystal's energy above the hull may be too high."], "caution": "The crystal's structure or ground state is in some doubt; see the notes after the results.", "structure": {"cell": {"a": 6.326, "b": 11.064, "c": 6.323, "beta": 108.52}, "sites": [["Mg", "2a", 0, 0, 0], ["Mg", "4g", 0, 0.333, 0], ["Mg", "4h", 0, 0.1685, 0.5], ["Cr", "2d", 0, 0.5, 0.5], ["S", "4i", 0.2589, 0, 0.7412], ["S", "8j", 0.2544, 0.3337, 0.7524]], "relaxed_in": "r²SCAN", "starting_structure": "a calculated one from the Alexandria database", "slab": {"atoms": 120, "thickness_A": 17.5, "surface_cell": {"a": 9.66, "b": 12.74, "gamma": 76.6}}}, "values": {"surface_energy_J_per_m2": 0.64, "ionisation_energy_eV": 3.65, "electron_affinity_eV": 3.18, "ionisation_energy_hse06_eV": 4.52, "electron_affinity_hse06_eV": 2.45, "gap_at_face_eV": 0.47, "tensile_surface_stress_averaged_over_directions_N_per_m": 1.0, "outer_atoms_move_out_from_slab_middle_A": {"Mg": -0.21, "S": 0.07}, "moment_within_spheres_of_topmost_atoms_μB": {"Cr": 3.39}, "their_moment_within_spheres_in_the_crystal_μB": {"Cr": 3.44}}, "ground_state": {"method": "r²SCAN", "program": "dft", "energy_above_hull_meV_per_atom": 34, "magnetic_order": "antiferromagnetic"}, "notes_on_the_results": {"notes": ["The remaining notes are on the crystal's structure and ground state.", "Without a U, the gap in r²SCAN of a compound with moments on an open d shell can be several times too narrow."]}, "run_times": {"this_property": ["The learned potential PET-OMat, first guess at the structure, which DFT may not use (24 atoms): 9 s on 4 vCPUs (AMD EPYC).", "The learned potential PET-OMat, screening and relaxations of candidate slabs, 4 runs: from 33 s (at most 96 atoms, 1 face) to 4.0 min (at most 96 atoms, 14 faces) on 16 vCPUs (Intel Xeon), summing to 6.3 min.", "r²SCAN relaxation in a fixed cell, 6 runs (spin-polarised, cell with vacuum): from 50 s (96 atoms, 4 k-points, 6 steps) to 3.9 min (96 atoms, 6 k-points, 5 steps) on 16 vCPUs, summing to 13 min.", "r²SCAN single point, 12 runs (spin-polarised): from 9 s (24 atoms, 90 k-points) to 6.4 min (144 atoms, 8 k-points, cell with vacuum) on 16 vCPUs, summing to 25 min.", "r²SCAN single point with band energies, 5 runs (spin-polarised): from 15 s (24 atoms, 24 k-points, bands at 1 k-point) to 16 min (144 atoms, 6 k-points, bands at 12 k-points, cell with vacuum) on 16 vCPUs, summing to 30 min.", "HSE06 single point with band energies (24 atoms, 24 k-points, bands at 4 k-points, spin-polarised): 26 s on 16 vCPUs (AMD EPYC).", "HSE06 single point, 3 runs (spin-polarised, cell with vacuum): from 10 min (96 atoms, 2 k-points) to 32 min (96 atoms, 4 k-points) on 16 vCPUs (Intel Xeon), summing to 54 min.", "Together these used 34 vCPU-hours.", "These runs were for 3 cuts of its faces together."]}}